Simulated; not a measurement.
{"step": "Al(CH3CH(CH3)O)(C2H5)* → Al(CH3CH(CH3)O)* + C2H5*", "face": "γ-TiAl(110)", "about": "Part of a network of reactions for the thermal atomic layer deposition of TiAl on itself. The slab was cut from the crystal at rev-vdW-DF2's lattice (a = 2.808, c = 4.064 Å), and is 8.4 Å thick, with its lowest 57% of atoms held and Al outermost. Its indices are those of the usual four-atom cell, whose a is √2 times that one. In rev-vdW-DF2 it had the lowest surface energy, by only 1 to 3%, of 8 endings of 5 low-index faces that aren't polar, each in its smallest cell, at chemical potentials midway between those of the film's equilibria with its two neighbouring solids. In rev-vdW-DF2's tests of this slab with Cl, CO and an adatom, a finer k-mesh than the energies' moved an energy of adsorption by up to 0.02 eV (1.3%), a wider cell (where the site was the same) by 0.02 eV (1.4%), and more held layers by 0.09 eV (6.0%), where the percentages are of those energies' mean size. The film is taken to be this form of the crystal, though it may grow in another, or be amorphous. The clean slab has no moment in rev-vdW-DF2, but r²SCAN+rVV10 has a magnetic state that is 5 meV an atom lower, which isn't used.", "method": "Plane-wave PAW DFT in our DFT code. rev-vdW-DF2 made the structures and vibrations, from starts that learned potentials proposed, and r²SCAN+rVV10, optB88-vdW and RPBE are single points on those structures. optB88-vdW is close kin to rev-vdW-DF2, so their agreement shows little, and RPBE has no dispersion, so it binds large fragments too weakly. A star marks what is adsorbed. Each fragment is alone in its cell on a clean face, where a film that grows is crowded and rough. Energies are electronic, with no zero-point energy unless they say so. The slab is Al48Ti36, with its lowest 48 atoms held, in a cell of 1.37 nm² by 27.5 Å, with a dipole correction. Its k-mesh is 2×2 shifted for structures and 3×3 for energies, which are extrapolated from a Gaussian smearing of 0.2 eV. Each energy had a search for lower electronic states. rev-vdW-DF2's also tested for a magnet, and the other methods have spin only where it found one. Wavenumbers are with the slab held still, so by the reduced mass the stretch of a bond to one of its atoms is too low, by up to about half where that atom is much the lighter. Reactants and products are each at their lowest found, and apart, from runs that aren't among those timed here. Atoms count as bonded within 1.22 times the sum of their covalent radii plus 0.1 Å, and hollows of different stacking aren't told apart.", "search": "The learned potential PET-MAD began 18 scans and 40 guesses with the bonds half made, and refined the lowest, which it also tried at 24 other places. Another learned potential climbed from 32 copies of the lowest tops. DFT tried 4 of the lowest paths, and a lower one may exist. Moves between sites and conformers are taken to be faster than the step. One calculator jumped between all these structures, which is the likely cause of any warning on its trajectory's energy.", "known_errors": ["Against 15 barriers of small molecules on Ru, Rh, Ir and NiAl, derived from measurements (three are those of functionals that match molecular beams, one of them RPBE), the mean absolute error was 0.41 eV (46% of the mean size) in rev-vdW-DF2, 0.50 (55%) in r²SCAN+rVV10, 0.35 (39%) in optB88-vdW and 0.16 (18%) in RPBE. On average rev-vdW-DF2 put the 7 from the gas 0.56 eV (77%) too low, the 5 splittings on the surface 0.29 eV (31%) too low and the 3 recombinations 0.28 eV (22%) too high. In rev-vdW-DF2, 29 differences between them of over 0.2 eV (0.87 on average) were 58% off, and 86% had the right sign. So rev-vdW-DF2 missed our pass mark (0.2 eV and 25%, with differences under 50% off and 85% right in sign). RPBE met it. Trends between faces are barely tested. No measured case had a halogen, a precursor or a large ligand, or was on Mo or a silicide.", "In all 26 whole reactions that were checked against tabulated enthalpies (of metal halides, carbonyls and RuO₄), all four methods put the way from the gaseous precursor to the film too far uphill, by a mean 1.6 to 1.9 eV a molecule (47% to 57% of the mean size). Their spread doesn't show this error, and how it's shared among the steps is unknown.", "A random 162 steps were searched again on PET-MAD alone, about three times as hard and from another seed. In rev-vdW-DF2 its top was over 0.1 eV lower (about 14% of a typical barrier) in 24, and that much higher in 11. Only 10 of the lower ones were converged saddles that lead to the products, and those were at most 0.5 eV lower.", "As a test of the program alone, VASP made r²SCAN+rVV10 single points on the same structures for 1099 steps of smaller fragments without spin. Its barriers differed from our DFT code's by a mean 0.004 eV (0.6% of their mean size), and by at most 0.03."], "outcome": "The top is a saddle that was converged on DFT's forces, with a negative curvature along its mode. DFT relaxations from its two sides gave the structures before and after it. Those could stop at 0.05 eV/Å, so either may be a shelf and no true minimum.", "top_above_the_reactants_eV": {"rev-vdW-DF2": 0.86, "r²SCAN+rVV10": 0.9, "optB88-vdW": 0.89, "RPBE": 0.71, "range": "0.19 eV, 23% of their mean size (0.04 eV without RPBE)"}, "reaction_energy_eV": {"rev-vdW-DF2": 0.86, "r²SCAN+rVV10": 0.93, "optB88-vdW": 0.88, "RPBE": 0.59, "range": "0.34 eV, 42% of their mean size (0.07 eV without RPBE)", "signs": "agree"}, "rates": {"about": "By transition-state theory, at kT/h over the highest in free energy of the top and the two sides, with no tunnelling, diffusion or count of equivalent paths. Where two fragments meet, a constant is per site, and is to be multiplied by both coverages. The adsorbate's atoms vibrate harmonically on a rigid slab, with imaginary modes and those under 50 cm⁻¹ raised to that, which understates the entropy of what is loosely bound.", "°C": [200, 300, 400], "forward": {"rev-vdW-DF2_zero_point_change_to_the_top_eV": -0.03, "rev-vdW-DF2_prefactor_over_the_top_at_300_°C_per_s": "8.3e+12", "log10_rate_constant_per_s": {"rev-vdW-DF2": [4.0, 5.6, 6.7], "r²SCAN+rVV10": [3.6, 5.3, 6.4], "optB88-vdW": [3.7, 5.3, 6.5], "RPBE": [5.7, 7.0, 7.9], "range": [2.1, 1.7, 1.5], "range_without_RPBE": [0.4, 0.3, 0.3]}}, "backward": {"rev-vdW-DF2_zero_point_change_to_the_top_eV": 0.0, "rev-vdW-DF2_prefactor_over_the_top_at_300_°C_per_s": "6.2e+11", "log10_rate_constant_per_s": {"rev-vdW-DF2": [11.8, 11.8, 11.8], "r²SCAN+rVV10": [12.2, 12.1, 12.1], "optB88-vdW": [11.7, 11.7, 11.7], "RPBE": [10.6, 10.8, 10.9], "range": [1.6, 1.3, 1.2], "range_without_RPBE": [0.5, 0.4, 0.4]}}}, "in_rev-vdW-DF2": {"apart": {"Al(CH3CH(CH3)O)(C2H5)*": "Al to 4 Al and 1 Ti; O to 1 Al", "Al(CH3CH(CH3)O)*": "Al to 4 Al and 1 Ti", "C2H5*": "C to 1 Al"}, "along_the_path": {"before": {"eV_against_the_top_on_the_structures_mesh": -0.85, "parting_Al1–C2_Å": 1.99, "bonded": "Al to 4 Al and 1 Ti; O to 1 Al"}, "top": {"eV_against_the_top_on_the_structures_mesh": 0.0, "parting_Al1–C2_Å": 2.64, "bonded": "Al to 4 Al and 1 Ti; C to 1 Al"}, "after": {"eV_against_the_top_on_the_structures_mesh": -0.04, "parting_Al1–C2_Å": 3.23, "bonded": "Al to 4 Al and 1 Ti; C to 1 Al"}}, "at_the_top": {"bonds_to_the_slab_Å": {"Al1–Ti(s)": [2.55], "Al1–Al(s)": [2.67, 2.85, 2.86, 2.98], "C2–Al(s)": [2.09]}, "own_bonds_Å": {"C2–C5": 1.53, "C9–C13": 1.52, "C13–C15": 1.53, "Al1–O19": 1.7, "C13–O19": 1.42}, "bader_charge_e": -0.84, "bader_charges_e": {"Al1": 0.77, "C2": -0.71, "C5": 0.03, "C9": 0.03, "C13": 0.55, "C15": 0.02, "O19": -1.39}, "work_function_eV": {"clean": 4.29, "with_it": 4.0}, "d_band_centre_of_the_bonded_atoms_when_clean_eV": 1.13, "largest_move_of_a_slab_atom_Å": 0.36, "wavenumbers_cm-1": "45i 27 42 53 72 83 97 110 148 171 191 226 233 243 276 349 394 414 457 539 644 852 865 898 914 927 980 1031 1118 1133 1149 1151 1196 1314 1322 1345 1357 1362 1391 1424 1427 1431 1439 1441 1453 2867 2886 2895 2908 2932 2940 2947 2969 2996 3006 3013 3019", "structure_Å": "Al1 0.00 0.00 1.24; C2 -2.07 1.19 2.37; H3 -1.70 0.29 2.89; H4 -3.17 1.11 2.49; C5 -1.56 2.45 3.07; H6 -2.06 3.36 2.67; H7 -0.48 2.61 2.92; H8 -1.75 2.44 4.16; C9 1.26 -1.21 4.92; H10 0.43 -1.92 4.87; H11 2.16 -1.70 4.53; H12 1.43 -0.93 5.97; C13 0.95 0.03 4.08; H14 0.03 0.51 4.48; C15 2.08 1.05 4.11; H16 2.28 1.39 5.13; H17 3.00 0.59 3.70; H18 1.84 1.93 3.49; O19 0.70 -0.38 2.75; Ti(s) 0.07 -0.17 -1.30; Al(s) 2.21 -1.56 -0.02; Al(s) -2.00 -1.59 -0.04; Al(s) 2.24 1.23 -0.03; Al(s) -2.15 1.25 0.28"}}, "notes": ["In r²SCAN+rVV10 the top lies below the reactants or the products, so the barrier is only the rise to the higher of those."], "run_times": ["a search for a fragment's poses with the learned potential PET-MAD (103 atoms): 920 s on 16 vCPUs (AMD EPYC).", "a search for a step's saddles with the learned potential PET-MAD (103 atoms): 1,882 s on 16 vCPUs (AMD EPYC).", "rev-vdW-DF2 search for a saddle and its ends in our DFT code, with the learned potential PET-MAD choosing the steps, 2 runs (103 atoms): 432 to 2,012 s each on 16 vCPUs (AMD EPYC, Intel Xeon).", "rev-vdW-DF2 relaxation of a slab in our DFT code (84 atoms): 24 s on 16 vCPUs (AMD EPYC).", "rev-vdW-DF2 single point on a slab in our DFT code, with a search for lower electronic states, 3 runs (84 to 103 atoms): 22 to 671 s each on 16 vCPUs (AMD EPYC, Intel Xeon).", "r²SCAN+rVV10 single point on a slab in our DFT code, with a search for lower electronic states, 2 runs (84 to 103 atoms): 122 to 193 s each on 16 vCPUs (AMD EPYC).", "optB88-vdW single point on a slab in our DFT code, with a search for lower electronic states, 2 runs (84 to 103 atoms): 37 to 78 s each on 16 vCPUs (AMD EPYC, Intel Xeon).", "RPBE single point on a slab in our DFT code, with a search for lower electronic states, 2 runs (84 to 103 atoms): 27 to 38 s each on 16 vCPUs (AMD EPYC).", "searches for saddles and their ends with a learned potential, and not DFT (103 atoms): 13 s on one shared H100.", "rev-vdW-DF2 force constants of an adsorbate by finite differences in our DFT code, 4 runs (103 atoms): 451 to 1,605 s each on 16 vCPUs (AMD EPYC, Intel Xeon)."]}